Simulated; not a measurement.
{"formula": "C12H12ClFN2O3", "space_group": "P-1", "property": "orbital make-up of the electronic states", "method": {"name": "r²SCAN+rVV10, with Löwdin's projections of the states", "program": "our DFT code", "known_error": "In our tests on 61 crystals, our DFT code and VASP agreed within 0.05 eV on a centre and 1 point on a share nine times in ten, but another choice of orbitals often changes a share by 10 to 60% of itself, and typically moves a centre by 0.1 eV, or by 0.3 for an early metal's d and 0.7 for a metal's p."}, "notes": ["Our DFT code projects the states on free atoms' orbitals, made orthogonal by Löwdin's method, and our own script averages over energy, so counts and shares are approximate.", "A shell's centre is the mean energy of the middle 80% of its filled states, over all its element's atoms, and its marks are the means around their 10% and 90% points. Its count includes its share of the bonds, so a formally empty shell has one too.", "Energies are from the valence-band top, and states are counted down to −12 eV. A shell may have gaps between its marks, so its centre is a mean and needn't be a level. Weight in a distant band can pull a mark far out, and the centre too.", "The shares of the highest filled and the lowest empty state are means over any states that are degenerate with them. Those within 0.3 eV can differ, since a flatter band nearby can outweigh that state.", "The rest of the states lies in shells that aren't named, such as most elements' outer s, or in no orbital, as between the atoms.", "The remaining notes are on the crystal's structure and ground state.", "In a crystal of molecules, the gap in r²SCAN+rVV10 was typically 35 to 45% narrower than by G₀W₀ in our tests."], "caution": "Some of these results are doubtful; see the notes after them.", "values": {"filled_shells": {"C 2p": {"electrons_per_atom": 2.6, "centre_eV": -5.39, "lower_mark_eV": -9.5, "upper_mark_eV": -1.4}, "H 1s": {"electrons_per_atom": 0.7, "centre_eV": -5.82, "lower_mark_eV": -10.3, "upper_mark_eV": -3.0}, "O 2p": {"electrons_per_atom": 4.5, "centre_eV": -4.28, "lower_mark_eV": -8.2, "upper_mark_eV": -1.1}, "N 2p": {"electrons_per_atom": 3.2, "centre_eV": -5.88, "lower_mark_eV": -10.7, "upper_mark_eV": -1.4}, "Cl 3p": {"electrons_per_atom": 5.1, "centre_eV": -2.97, "lower_mark_eV": -6.0, "upper_mark_eV": -1.9}, "F 2p": {"electrons_per_atom": 5.2, "centre_eV": -6.42, "lower_mark_eV": -9.6, "upper_mark_eV": -3.6}}, "shares_within_0.3_eV_of_the_valence_band_top_percent": {"C 2p": 70, "N 2p": 16, "O 2p": 9, "F 2p": 3, "Cl 3p": 1, "the rest": 1}, "shares_within_0.3_eV_of_the_conduction_band_bottom_percent": {"N 2p": 44, "C 2p": 37, "O 2p": 15, "H 1s": 1, "the rest": 3}, "shares_of_the_highest_filled_state_percent": {"C 2p": 71, "N 2p": 16, "O 2p": 9, "F 2p": 2, "the rest": 1}, "shares_of_the_lowest_empty_state_percent": {"N 2p": 47, "C 2p": 34, "O 2p": 15, "H 1s": 1, "the rest": 3}}, "structure": {"cell": {"a": 4.221, "b": 8.924, "c": 16.353, "alpha": 96.91, "beta": 91.2, "gamma": 98.24}, "sites": [["C", "2i", 0.002, 0.2201, 0.2327], ["C", "2i", 0.0984, 0.6718, 0.453], ["C", "2i", 0.1148, 0.7817, 0.8478], ["C", "2i", 0.1346, 0.8918, 0.721], ["C", "2i", 0.2051, 0.3759, 0.8034], ["C", "2i", 0.2402, 0.4603, 0.6571], ["C", "2i", 0.3241, 0.8195, 0.469], ["C", "2i", 0.363, 0.8931, 0.8799], ["C", "2i", 0.3569, 0.4703, 0.7432], ["C", "2i", 0.3719, 0.4043, 0.8887], ["C", "2i", 0.3831, 1.0032, 0.752], ["C", "2i", 0.4981, 1.0034, 0.8323], ["H", "2i", 0.0062, 0.6953, 0.8838], ["H", "2i", 0.1058, 0.3304, 0.507], ["H", "2i", 0.1994, 0.9165, 0.4621], ["H", "2i", 0.2161, 0.5731, 0.4605], ["H", "2i", 0.3369, 0.327, 0.3278], ["H", "2i", 0.304, 0.9107, 0.1435], ["H", "2i", 0.4243, 0.8325, 0.5319], ["H", "2i", 0.3976, 0.524, 0.9143], ["H", "2i", 0.3907, 0.6301, 0.1149], ["H", "2i", 0.455, 0.8926, 0.9423], ["H", "2i", 0.5204, 0.8217, 0.4265], ["H", "2i", 0.4849, 0.0884, 0.7142], ["O", "2i", 0.0196, 0.3414, 0.6322], ["O", "2i", 0.0377, 0.7156, 0.2116], ["O", "2i", 0.3446, 0.5547, 0.6114], ["N", "2i", 0.2533, 0.3281, 0.2685], ["N", "2i", 0.3998, 0.4275, 0.2256], ["Cl", "2i", 0.155, 0.2958, 0.9596], ["F", "2i", 0.0117, 0.8897, 0.6437]], "relaxed_in": "r²SCAN+rVV10", "starting_structure": "a measured one from the Crystallography Open Database"}, "ground_state": {"method": "r²SCAN+rVV10", "program": "our DFT code", "energy_above_hull_meV_per_atom": 325, "magnetic_order": "none"}, "notes_on_the_results": {"notes": ["What a shell has below the lowest energy that is counted, as in the 2s bands of N, O and F, is left out, so its count can be short. That limit may run through a band here, so the marks and centres of H 1s and N 2p may depend on it.", "The remaining notes are on the crystal's structure and ground state.", "Its volume ends 9% smaller than in the measured structure from which it began. The calculation leaves out thermal and zero-point expansion."]}, "run_times": {"this_property": ["Our DFT code, r²SCAN+rVV10 single point with density of states (62 atoms, 54 k-points, 364-point k-mesh for the density of states): 3.5 min on 16 vCPUs (Intel Xeon)."]}}